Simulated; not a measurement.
{"formula": "CsTl", "space_group": "Fddd", "property": "Bader charges", "method": {"name": "r²SCAN, with Bader's analysis of the density", "program": "our DFT code", "known_error": "In our tests on over 100 crystals, our DFT code's and VASP's mean charges of an element differed by 0.01 e in the median, and by about 0.3 e at most, in perchlorates, where our DFT code's match a calculation with all the electrons."}, "notes": ["A Bader charge is not an oxidation state: in a salt it's usually smaller, and in an alloy it also counts how the atoms share the space.", "Our own script averages the atoms' charges, and gives any maximum of the density on a bond between two like atoms of a non-metal or metalloid to those atoms.", "The values leave out spin–orbit coupling."], "caution": "The crystal's structure or ground state is in some doubt; see the notes after the results.", "structure": {"origin_choice": 2, "cell": {"a": 9.43, "b": 15.169, "c": 32.697}, "sites": [["Cs", "16f", 0.125, 0.2538, 0.125], ["Cs", "16g", 0.125, 0.125, 0.2749], ["Cs", "16g", 0.125, 0.125, 0.466], ["Tl", "16f", 0.125, 0.5027, 0.125], ["Tl", "32h", 0.0596, 0.3719, 0.9283]], "relaxed_in": "r²SCAN", "starting_structure": "a calculated one from the Open Quantum Materials Database"}, "values": {"mean_charges_e": {"Cs": 0.64, "Tl": -0.64}, "mean_basin_volumes_Å3": {"Cs": 47.9, "Tl": 49.5}}, "ground_state": {"method": "r²SCAN", "program": "our DFT code", "energy_above_hull_meV_per_atom": 0, "magnetic_order": "none"}, "notes_on_the_results": {"notes": ["The remaining notes are on the crystal's structure and ground state.", "The ground state's band edges weren't searched for again with spin–orbit coupling, so its gap with that may be too wide.", "In r²SCAN, a gap as narrow as this crystal's is often half the real one, or less."]}, "run_times": {"this_property": ["Our DFT code, r²SCAN single point with Bader charges (24 atoms, 48 k-points): 30 s on 16 vCPUs (AMD EPYC)."]}}